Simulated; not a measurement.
{"formula": "La4Sb3Se", "space_group": "P2/c", "property": "Bader charges", "method": {"name": "r²SCAN+rVV10, with Bader's analysis of the density", "program": "our DFT code", "known_error": "In our tests on over 100 crystals, our DFT code's and VASP's mean charges of an element differed by 0.01 e in the median, and by about 0.3 e at most, in perchlorates, where our DFT code's match a calculation with all the electrons."}, "notes": ["A Bader charge is not an oxidation state: in a salt it's usually smaller, and in an alloy it also counts how the atoms share the space.", "Our own script averages the atoms' charges, and gives any maximum of the density on a bond between two like atoms of a non-metal or metalloid to those atoms.", "Electrons between the atoms, as in an electride, count as an atom's unless the density has a maximum there.", "The values leave out spin–orbit coupling."], "values": {"mean_charges_e": {"La": 1.59, "Sb": -1.65, "Se": -1.42}, "mean_basin_volumes_Å3": {"La": 24.3, "Sb": 43.9, "Se": 36.4}}, "structure": {"cell": {"a": 7.86, "b": 9.09, "c": 7.871, "beta": 109.43}, "sites": [["La", "4g", 0.2517, 0.1276, 0.003], ["La", "4g", 0.2547, 0.3777, 0.4992], ["Sb", "2e", 0, 0.1264, 0.25], ["Sb", "2e", 0, 0.6238, 0.25], ["Sb", "2f", 0.5, 0.8733, 0.25], ["Se", "2f", 0.5, 0.377, 0.25]], "relaxed_in": "r²SCAN+rVV10", "starting_structure": "a calculated one from the Alexandria database"}, "ground_state": {"method": "r²SCAN+rVV10", "program": "our DFT code", "energy_above_hull_meV_per_atom": 2, "magnetic_order": "none"}, "run_times": {"this_property": ["Our DFT code, r²SCAN+rVV10 single point with Bader charges (16 atoms, 192 k-points): 49 s on 16 vCPUs (AMD EPYC)."]}}